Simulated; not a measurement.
{"formula": "SrBiS2F", "space_group": "P4/nmm", "property": "point defect", "of": {"defect": "Bi vacancy"}, "method": {"name": "r²SCAN+rVV10 supercell at one k-point, searched from several starting structures in PBEsol, corrected for its size, and set against HSE06's band edges", "program": "VASP 6.6.1, with our DFT code for the band edges and the permittivity, and pydefect 0.10.1 for the correction", "known_error": "This sort of defect wasn't checked systematically, but donors' levels deeper than 0.1 eV were 0.4 eV from measured ones on average, and anion vacancies' 0.6 eV; formation energies were 0.5 eV off for Schottky and Frenkel pairs, nearly all in halides, and a like calculation of neutral oxygen vacancies was 0.8 eV off."}, "notes": ["The remaining notes are on the crystal's structure and ground state.", "The ground state's two gaps alone don't show whether spin–orbit coupling has inverted the bands.", "Without spin–orbit coupling, the gap in r²SCAN+rVV10 of a compound of Pb, Bi or Po can be far wider than the real one, as it is in PbTe and Bi₂Te₃.", "With spin–orbit coupling a gap in r²SCAN+rVV10 is usually too narrow, unless the bands are inverted, so it needn't be nearer the real one than the gap without."], "caution": "Some of these results are doubtful; see the notes after them.", "values": {"host_band_gap_eV": 1.22, "stable_charges": [3, 1, -1], "transition_levels": [{"charges": "+3/+1", "above_valence_band_eV": 0.27, "below_conduction_band_eV": 0.96}, {"charges": "+1/-1", "above_valence_band_eV": 0.6, "below_conduction_band_eV": 0.63}], "formation_energy_with_fermi_level_at_valence_band_top_eV": {"+3": -0.03, "+2": 0.37, "+1": 0.51, "0": 1.4, "-1": 1.71, "-2": 3.21, "-3": 4.18}, "formation_energy_with_fermi_level_in_mid_gap_eV": 1.09, "growth_for_these_energies": {"favours_the_defect": "most", "chemical_potentials_from_elements_at_0_K_eV": {"Bi": -1.16}, "in_equilibrium_with": ["elemental S", "solid SrF₂ from the Materials Project", "solid SrBiS₃ (structure by analogy)"]}, "opposite_growth": {"chemical_potentials_from_elements_at_0_K_eV": {"Bi": 0.0}, "in_equilibrium_with": ["elemental Bi"], "adds_to_formation_energy_eV": 1.16}, "capture_of_a_carrier": {"charge_before": 3, "captures": "electron", "zero_phonon_line_eV": 0.83, "relaxation_energy_eV": 1.06, "mean_phonon_energy_meV": null, "huang_rhys_factor": null, "classical_barrier_to_nonradiative_capture_eV": null, "emission_peak_if_radiative_eV": null, "emission_width_at_300_K_eV": null}}, "structure": {"origin_choice": 2, "cell": {"a": 4.03, "c": 13.905}, "sites": [["Sr", "2c", 0.25, 0.25, 0.1031], ["Bi", "2c", 0.25, 0.25, 0.6315], ["S", "2c", 0.25, 0.25, 0.3891], ["S", "2c", 0.25, 0.25, 0.81], ["F", "2a", 0.75, 0.25, 0]], "relaxed_in": "r²SCAN+rVV10", "starting_structure": "a measured one from the Crystallography Open Database"}, "ground_state": {"method": "r²SCAN+rVV10", "program": "our DFT code", "energy_above_hull_meV_per_atom": 0, "magnetic_order": "none"}, "notes_on_the_results": {"notes": ["By its imaginary polar vibration the perfect crystal would distort at 0 K, and these numbers are for the undistorted form.", "Charges from +3 to −3 were calculated, in a supercell of 80 atoms whose images lie 11.4 Å apart. There, at one mean-value k-point, away from Γ, VASP relaxed 41 defect structures with PBEsol, and then, with r²SCAN+rVV10, the best at each charge that the defect held. A relaxation stops, often at its first step in the second functional, once it is predicted to gain under 4 meV more in the first or 8 meV in the second, and that gain is counted. One that runs out of steps may have up to 50 meV left. The size correction (after Kumagai and Oba) uses a static permittivity taken as 15 to over 200 by axis. In our DFT code's perturbation theory with r²SCAN a polar vibration is imaginary, at 76i cm⁻¹, so the crystal has no static permittivity of its own, and that vibration is taken as real and very soft.", "Aligned by the mean electrostatic potential, HSE06's valence-band top lies 0.19 eV below r²SCAN+rVV10's, and its conduction-band bottom 0.04 eV above r²SCAN+rVV10's, whose gap is 1.00 eV with the supercell's settings. These values leave out spin–orbit coupling, which narrows the ground state's gap by 0.51 eV. Unless it is said below, a deep level stays put while those edges move, so its depth changes by that edge's shift.", "The level (+3/+1) takes more than one electron at once (negative U), and there the charge +2 lies 0.13 eV higher. The level (+1/−1) takes more than one electron at once (negative U), and there the charge 0 lies 0.29 eV higher.", "At a charge of −1, one S atom nearby moves 1.6 Å towards the site, and then has 1 S at 2.06 Å. At a charge of +1, one S atom nearby moves 2.0 Å, into the empty site, and then has 2 S at 2.09 Å. At a charge of +3, one S atom nearby moves 3.4 Å, into the empty site, and then has 3 S at 2.05 to 2.16 Å.", "At a charge of −3 it or the atoms near it can rearrange, but the best such structure that was found misses being stable by 0.03 eV where it comes nearest: its 5 nearest S (at first 2.48 to 2.86 Å away) move about 0.05 Å outwards.", "At a charge of +3 the defect can capture an electron from the conduction-band bottom, which frees 0.83 eV. The atoms then rearrange, by 17.2 amu^½ Å in mass-weighted distance, and give 1.06 eV to phonons, which is more than that, so it gives off no light. Of that relaxation, 0.12 eV is the correction for the cell's size, mostly for the ions' polarisation beyond it. The motion and its forces are only those within the cell. An atom moves by 1.5 Å or more, so that distance is too long if a like site lies nearer. By the forces that set off that motion, the phonons' mean energy is 15 meV, and so the Huang–Rhys factor is 69. The two states' parabolas cross 0.01 eV up, which is the classical barrier to capture without light. Any error in HSE06's gap passes into these energies. This capture is at the level (+3/+2), 0.40 eV above the valence-band top and 0.83 eV below the conduction-band bottom. That isn't among the levels above, since the state at a charge of +2 misses being stable by 0.13 eV where it comes nearest. In that state, with one unpaired electron and 68% of the atoms' spin on three S, one S atom nearby moves 2.2 Å, into the empty site, and then has 2 S at 2.02 Å. One pair of parabolas doesn't describe so long a move, so the phonons' energy, the Huang–Rhys factor and the barrier can't be trusted. In our tests in GaN, this method's emission peaks were 0.15 to 0.9 eV too low.", "At a charge of −1 or above, the vacancy's holes can bond the anions around it in many ways. So further starting structures brought those anions together, or moved one towards the empty site. The most promising new structures, if any, were also relaxed in r²SCAN+rVV10, and count where it finds them clearly lower. A still lower one isn't ruled out. That near the valence-band top, and at so high a charge, (+3/+1) may not lie in the gap at all, given the error of the correction for the cell's size.", "F₂ is taken as no richer than at 1000 K and 1 bar, and all else is at 0 K. With the Fermi level less than 0.01 eV above the valence-band top its energy is below zero, so it would form until it had pushed the Fermi level back.", "At a charge of +3 it has in effect become S on Bi's site beside a vacancy of S. No barrier to that change was calculated, so a plain vacancy may persist, with other levels. Only the nearest neighbours are listed, so longer bonds may be left out."]}, "run_times": {"this_property": ["Our DFT code, r²SCAN single point, 2 runs (10 atoms): 7 s (36 k-points) and 11 s (243 k-points) on 4 vCPUs (AMD EPYC).", "Our DFT code, r²SCAN single point with band energies, 6 runs (10 atoms): from 6 s (36 k-points, bands at 8 k-points) to 10 s (147 k-points, bands at 4 k-points) on 4 vCPUs (AMD EPYC), summing to 48 s.", "Our DFT code, HSE06 single point with band energies (10 atoms, 98 k-points, bands at 1 k-point): 52 s on 16 vCPUs (AMD EPYC).", "Our DFT code, r²SCAN DFPT Γ-point phonons, permittivity and Born charges with their ground state (10 atoms, 128 k-points, 2,000-point k-mesh for the density and further k-points of its own for the field's response): 80 s on 16 vCPUs (AMD EPYC).", "pydefect, finite-size charge corrections, 47 runs: 3 to 7 s each on 4 vCPUs, summing to 3.1 min.", "Its runs, timed or not, include those on the perfect crystal, and any on an element, but not those behind its hull of competing phases."]}}